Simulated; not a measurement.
{"formula": "MnIr2", "space_group": "Cm", "property": "Mössbauer parameters", "of": {"nucleus": "193Ir"}, "method": {"name": "r²SCAN", "program": "dft", "known_error": "These runs use the DFT code's usual PAW data, as the ground state did."}, "notes": ["The hyperfine field rests on the calculated magnetic order, leaves out its orbital and dipolar parts, which can be as large, and isn't given as a value. It has hardly been tested at this nucleus, and may be several times off.", "Spin–orbit coupling is left out, which can move the gradients at and beside Ir. In our tests it moved some heavy elements' by next to nothing, and Bi's in Bi₂Se₃ by over half.", "The gradients are those of the magnetic state, whose order, uneven filling of the orbitals or slight distortion can give a site a gradient or an asymmetry that the structure's symmetry forbids.", "The remaining notes are on the crystal's structure and ground state.", "r²SCAN can give a metal moments that are too large, or that the real one lacks, and can choose the wrong order.", "r²SCAN's large moments on Mn made several metals' volumes over 5% too large in our tests."], "caution": "Some of these results are doubtful; see the notes after them.", "structure": {"cell": {"a": 9.834, "b": 2.737, "c": 6.424, "beta": 103.56}, "sites": [["Mn", "2a", 0, 0, 0], ["Mn", "2a", 0.3246, 0, 0.6611], ["Ir", "2a", 0.0494, 0, 0.6126], ["Ir", "2a", 0.3836, 0, 0.2775], ["Ir", "2a", 0.6603, 0, 0.3284], ["Ir", "2a", 0.7216, 0, 0.9413]], "relaxed_in": "r²SCAN", "starting_structure": "a calculated one from the Alexandria database"}, "values": {"sites": {"Ir1": {"isomer_shift_mm_per_s": 0.33, "quadrupole_splitting_mm_per_s": null, "contact_hyperfine_field_T": null}, "Ir2": {"isomer_shift_mm_per_s": 0.32, "quadrupole_splitting_mm_per_s": 0.69, "Vzz_1e21_V_per_m2": 4.09, "asymmetry": 0.8, "Vzz_axis": "at 79° to its shortest bond (to Mn)", "contact_hyperfine_field_T": null}, "Ir3": {"isomer_shift_mm_per_s": 0.42, "quadrupole_splitting_mm_per_s": -0.26, "Vzz_1e21_V_per_m2": -1.6, "asymmetry": 0.5, "Vzz_axis": "at 29° to its shortest bond (to Ir)", "contact_hyperfine_field_T": null}, "Ir4": {"isomer_shift_mm_per_s": 0.4, "quadrupole_splitting_mm_per_s": null, "contact_hyperfine_field_T": null}}, "mean_isomer_shift_mm_per_s": 0.37}, "ground_state": {"method": "r²SCAN", "program": "dft", "energy_above_hull_meV_per_atom": 46, "magnetic_order": "antiferromagnetic"}, "notes_on_the_results": {"notes": ["The parameters are for atoms at rest. Velocities are for the γ ray of 73 keV. The splitting has the sign of eQVzz, for the ground level's tabulated quadrupole moment Q of +751 mb (Stone, IAEA, INDC(NDS)-0833, 2021). A site's number counts its element's sites in the structure's order.", "At Ir1 the quadrupole splitting comes out as 0.51 mm/s in size. That isn't given as a value, since a coarser mesh of k-points changes it by 0.13 mm/s.", "At Ir1 the calculation gives a contact hyperfine field of size 39.8 T.", "At Ir2, a coarser mesh of k-points changes the quadrupole splitting by 0.08 mm/s.", "At Ir2 the calculation gives a contact hyperfine field of size 4.9 T.", "At Ir3, a coarser mesh of k-points changes the quadrupole splitting by 0.02 mm/s.", "At Ir3 the calculation gives a contact hyperfine field of size 3.4 T.", "At Ir4 the quadrupole splitting comes out as 0.35 mm/s in size. That isn't given as a value, since a coarser mesh of k-points changes it by 0.15 mm/s.", "At Ir4 the calculation gives a contact hyperfine field of size 32.9 T.", "By Löwdin's projections in the DFT code, Ir2's d orbitals hold 7.94 electrons, and dxy + dx²−y² − (dxz + dyz)/2 − dz² is +0.09, with z along the axis of Vzz; Ir3's d orbitals hold 7.97 electrons, and dxy + dx²−y² − (dxz + dyz)/2 − dz² is +0.18, with z along the axis of Vzz. These counts move charge from anions to cations, so they compare only between sites with like neighbours, and to about 0.03 electron. A positive imbalance makes Vzz more positive, but uneven p orbitals, which aren't counted, often outweigh it.", "The isomer shift is against Ir metal, from the density at the nucleus by a straight line that is fitted to the measured shifts of 7 sites. So few sites make the known error itself unsure, and five of them are complex ions, which we calculated in salts of our own choice.", "The remaining notes are on the crystal's structure and ground state.", "In its magnetic order, a distortion strains the crystal by up to 0.4% and shifts atoms by up to 0.03 Å, which is averaged out in the structure that is given."]}, "run_times": {"this_property": ["r²SCAN single point with electric field gradients, 3 runs (12 atoms, 1,232 k-points, spin-polarised): 4.0 to 7.4 min each on 16 vCPUs (Intel Xeon), summing to 16 min.", "r²SCAN search for the lowest filling of the orbitals with electric field gradients (12 atoms, 1,232 k-points, spin-polarised): 3.7 min on 16 vCPUs (Intel Xeon).", "r²SCAN single point with electric field gradients on a coarser k-mesh as a check (12 atoms, 540 k-points, spin-polarised): 2.4 min on 16 vCPUs (Intel Xeon).", "r²SCAN single point (12 atoms, 540 k-points, spin-polarised): 1.8 min on 16 vCPUs (AMD EPYC).", "Together these used 6.5 vCPU-hours."]}}